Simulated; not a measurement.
{"title": "Diffusion of Sb through Nb₂N, by Nb vacancies", "series": ["Guests in Nb₂N, on the Nb site", "Sb in conducting nitrides, on a metal's site"], "method": "Plane-wave PAW DFT in our DFT code, in a neutral periodic cell of the ideal crystal, of fixed size, at 0 K, with no zero-point energy or spin–orbit coupling. The learned potentials PET-MAD-S 1.6 and PET-OMat-S 1.0 proposed starting structures, and give none of the values. r²SCAN relaxed them with quicker settings: a 2×2×2 k-mesh, a smearing of 0.2 eV, coarser grids, larger cores for a host's late metals, and plane waves that fade out around 390 eV. r²SCAN's energies are single points at those structures, on a 6×6×6 mesh (interpolated from a coarser one) with that cutoff at 510 eV and a search for lower electronic and magnetic states, and are extrapolated from a smearing of 0.1 eV to none. PBEsol, RPBE and optB86b-vdW gave single points on the coarse mesh, with spin only where r²SCAN has moments and with those structures stretched to each one's own lattice, and take r²SCAN's correction for the mesh.", "search": "As the barrier was high, each potential led a search of its own. In the one that is kept, the potential found 60 forms and tried 249 paths between them. Over both, r²SCAN made 56 relaxations, screened the saddles that could matter by single points, and made 56 climbing-image elastic bands, from bent starts. No saddle's vibrations were calculated. The search allows one vacancy, within 5.5 Å of the guest, and at most one host atom on a wrong site, so it leaves out clusters of vacancies. This is diffusion through the perfect lattice, while in a real film grain boundaries are often much faster.", "definitions": "The migration barrier is the highest saddle of the lowest path found on which the guest can travel without end, over the defect's lowest form. The pair has to travel as a whole, so the vacancy must also get round the guest, or leave it and come back. A binding energy is positive where the two attract. The activation energies are the highest saddle over the lone guest on its site, with and without the cost of making the vacancy, and hold at low temperature while few guests are paired. But where a vacancy costs less than the binding energy, most guests on these sites are paired in equilibrium, so the one with equilibrium vacancies counts from the pair, and equals the migration barrier. Clusters aren't allowed for. A guest that prefers another sort of site has to pay that difference too. A removed host atom goes to a reservoir at either of two limits. Each is where the host meets that pure element (body-centred cubic Nb; N₂ gas) or, if that comes first, where the other element's vacancies cost nothing. Each method has its own limits, which are named as in r²SCAN. These are outer bounds, which ignore antisites, the host's other compounds and any that the guest would form. A relaxation volume is by how much the defect would swell the crystal at a fixed shape (which the bulk modulus also assumes), and directions are on the conventional cell's three axes.", "known_errors": "Against measurements, the main method's activation energies with equilibrium vacancies, taken at a pure element's chemical potential or midway between the two and not at these records' narrower limits, were 51% off on average (2.25 eV, and at worst 101% too high, for Mo in MoSi₂) for 10 cases in TiC, ZrC, NbC, NiAl, MoSi₂, TiSi₂, CoSi₂ and TiN, and 9 were too high. That misses our mark for the values. The other functionals erred alike. The cell's size and the search's limits explain a part. The rest, which wasn't tested, is probably that real samples are off stoichiometry, and diffuse by clusters of defects or along boundaries. So diffusion in a real film may be many decades faster. The barrier wasn't checked apart from the other terms. In tests, a final mesh 1.6 times as dense moved 9 barriers by 0.01 eV on average (0.4% of their size, and 0.03 eV at most), and 21 vacancies' formation energies by 0.03 eV on average (1.4% of their size, and 0.13 eV at most). Cells of twice the size moved 14 barriers by 0.09 eV on average (3.0% of their size, and 0.39 eV at most), and 12 vacancies' formation energies by 0.07 eV on average (2.3% of their size, and 0.29 eV at most). VASP in our DFT code's place moved 7 barriers by 0.01 eV on average (0.3% of their size, and 0.02 eV at most), and 4 vacancies' formation energies by 0.01 eV on average (0.3% of their size, and 0.02 eV at most). The search can miss a lower path or form. Of 53 routes that a test searched again, twice as hard and with other potentials, 4 ended with a saddle or a resting form over 0.1 eV lower, and 2 with one that much higher, by up to 23% of the barrier. Binding energies are less sure in proportion. The denser mesh moved 7 of them by 0.03 eV on average (9% of their size, and 0.06 eV at most), and the larger cells moved 10 by 0.04 eV (10%, and 0.14 eV at most).", "doubts": ["Some of these results are doubtful; see the notes after them."], "host": {"name": "Nb₂N", "structure": "ε-Fe₂N type, a hexagonal metal with half its octahedral holes filled", "space_group": "P-31m (162)", "r²SCAN lattice constants, Å": [5.304, 5.304, 4.977], "r²SCAN bulk modulus, GPa": 270, "supercell": "108 sites, at least 11.72 Å from their images", "formation energy, eV per atom": {"r²SCAN": -1.05, "PBEsol": -1.07, "RPBE": -0.81, "optB86b-vdW": -1.05}, "r²SCAN mean Bader charges, e": {"Nb": 0.89, "N": -1.78}, "r²SCAN chemical potentials, in eV from the pure elements'": {"Nb-rich": {"Nb": 0.0, "N": -3.15}, "N-rich": {"Nb": -1.58, "N": 0.0}}}, "values": {"migration barrier, eV": {"r²SCAN": 3.59, "PBEsol": 3.6, "RPBE": 3.41, "optB86b-vdW": 3.54}, "vacancy's formation energy, eV": {"against pure Nb": {"r²SCAN": 2.93, "PBEsol": 3.18, "RPBE": 2.66, "optB86b-vdW": 3.1}, "Nb-rich": {"r²SCAN": 2.93, "PBEsol": 3.18, "RPBE": 2.66, "optB86b-vdW": 3.1}, "N-rich": {"r²SCAN": 1.35, "PBEsol": 1.58, "RPBE": 1.44, "optB86b-vdW": 1.52}}, "activation energy with equilibrium vacancies, eV": {"Nb-rich": {"r²SCAN": 4.6, "PBEsol": 5.0, "RPBE": 4.4, "optB86b-vdW": 4.79}, "N-rich": {"r²SCAN": 3.59, "PBEsol": 3.6, "RPBE": 3.41, "optB86b-vdW": 3.54}}, "binding energy of the lowest pair, eV": {"r²SCAN": 1.92, "PBEsol": 1.79, "RPBE": 1.67, "optB86b-vdW": 1.85}, "activation energy at a fixed concentration of vacancies, eV": {"r²SCAN": 1.67, "PBEsol": 1.81, "RPBE": 1.75, "optB86b-vdW": 1.69}, "the path's highest hop that moves the guest": {"in which": "an atom of Nb moves 2.95 Å and the guest moves 1.27 Å", "its top over the lowest pair, eV": {"r²SCAN": 3.59, "PBEsol": 3.63, "RPBE": 3.41, "optB86b-vdW": 3.55}}, "directions": "That barrier is for travel within the (0 0 1) plane or any equivalent. A vacancy that goes further than 5.5 Å from the guest wasn't tried, and might open more directions at that barrier.", "migration barrier in all three dimensions (an upper bound), eV": {"r²SCAN": 3.6, "PBEsol": 3.6, "RPBE": 3.42, "optB86b-vdW": 3.54}, "agreement": "r²SCAN, PBEsol, RPBE and optB86b-vdW put the migration barrier from 3.41 to 3.60 eV, a spread of 5% of r²SCAN's value."}, "rates": {"about": "Each is log₁₀ of a rate in s⁻¹, as ν exp(−E/kT) with that functional's energy. ν is 4.1 THz, the frequency in a sine-shaped well of the limiting hop's r²SCAN height, length and mass. That leaves out the entropy and the number of equivalent hops, which can add two or more decades, and an error of 0.1 eV is 0.75 decades at 400 °C.", "one pair's passages over the highest saddle": {"100 °C": {"r²SCAN": -35.8, "PBEsol": -36.0, "RPBE": -33.5, "optB86b-vdW": -35.2}, "400 °C": {"r²SCAN": -14.2, "PBEsol": -14.4, "RPBE": -12.9, "optB86b-vdW": -13.9}, "800 °C": {"r²SCAN": -4.2, "PBEsol": -4.3, "RPBE": -3.4, "optB86b-vdW": -4.0}}}, "the lowest form, in r²SCAN": {"form": "The guest lies off the sites, 1.37 Å from the nearest. Empty or shared sites: N (1.4 Å from the guest), Nb (1.5 Å from the guest), Nb (1.6 Å from the guest). An atom of N (3.7 Å from the guest) lies off the sites, 2.14 Å from an atom of Nb.", "guest's nearest atoms' distances, Å": {"Nb": [2.63, 2.79, 2.8, 2.94, 3.12, 3.19, 3.23, 3.23], "N": [2.97, 3.06, 3.35]}, "guest's Bader charge, e": -0.68, "guest's Bader volume, Å³": 26.1, "guest's moment, μB": 0.0, "relaxation volume, Å³": 1.1, "atoms around the guest (x y z from it, Å)": "Nb 1.15 2.36 0.08; Nb -0.75 -1.04 -2.48; Nb -0.66 -1.08 2.50; Nb -1.55 -2.50 0.00; N 0.17 -2.67 1.30; N -2.54 -1.11 -1.30; Nb 1.96 0.50 -2.38; Nb 1.96 0.52 2.46; Nb -0.69 2.03 2.41; Nb -0.66 2.05 -2.41; N 2.93 -1.02 -1.27; N -2.48 2.11 1.27"}, "the highest saddle, in r²SCAN": {"on a hop in which": "an atom of Nb moves 2.95 Å and the guest moves 1.27 Å", "guest's nearest atoms' distances, Å": {"Nb": [2.63, 2.81, 2.83, 2.99, 3.04, 3.14, 3.17, 3.18, 3.23], "N": [3.0, 3.03]}, "guest's Bader charge, e": -0.84, "guest's Bader volume, Å³": 25.7, "guest's moment, μB": 0.0, "relaxation volume, Å³": 5.1, "atoms around the guest (x y z from it, Å)": "Nb 1.24 2.31 0.10; Nb -0.59 -1.18 -2.49; Nb -0.58 -1.13 2.52; Nb -1.49 -2.59 0.00; N -2.41 -1.20 -1.32; N 0.19 -2.70 1.36; Nb 1.37 -2.69 -0.30; Nb -0.54 1.93 -2.42; Nb -0.60 1.97 2.41; Nb 2.06 0.35 -2.39; Nb 2.07 0.43 2.44; N -2.39 2.08 1.29; N 2.98 -1.21 -1.26"}, "path": {"about": "Energies here are r²SCAN's with the quicker settings, over form A, which is the lowest with the final ones. These hops can be repeated without end, and each round advances the guest by 2.65 Å along [1 0 0] on average.", "forms": {"A": {"energy, eV": 0.0, "form": "The guest lies off the sites, 1.37 Å from the nearest. Empty or shared sites: N (1.4 Å from the guest), Nb (1.5 Å from the guest), Nb (1.6 Å from the guest). An atom of N (3.7 Å from the guest) lies off the sites, 2.14 Å from an atom of Nb."}, "B": {"energy, eV": 1.1, "form": "The guest is on a site of Nb, 0.41 Å from its centre. Empty or shared sites: N (1.9 Å from the guest), Nb (5.1 Å from the guest). An atom of N (3.9 Å from the guest) lies off the sites, 2.14 Å from an atom of Nb."}, "C": {"energy, eV": 3.06, "form": "The guest is on a site of Nb, 0.31 Å from its centre. Empty or shared sites: N (2.0 Å from the guest), N (2.0 Å from the guest), Nb (5.0 Å from the guest). An atom of N (3.4 Å from the guest) lies off the sites, 1.91 Å from an atom of Nb. An atom of N (3.8 Å from the guest) lies off the sites, 2.12 Å from an atom of Nb."}, "D": {"energy, eV": 0.96, "form": "The guest is on a site of Nb, 0.27 Å from its centre. Empty or shared sites: N (2.0 Å from the guest), N (2.0 Å from the guest), Nb (5.1 Å from the guest). An atom of N (3.9 Å from the guest) lies off the sites, 2.12 Å from an atom of Nb. An atom of N (3.9 Å from the guest) lies off the sites, 2.12 Å from an atom of Nb."}}, "hops": [{"from": "A", "to": "B", "in which": "an atom of Nb moves 2.95 Å and the guest moves 1.27 Å", "top, eV": 3.54}, {"from": "B", "to": "C", "in which": "an atom of N moves 1.52 Å", "top, eV": 3.22}, {"from": "C", "to": "D", "in which": "an atom of N moves 2.27 Å", "top, eV": 3.52}, {"from": "D", "to": "C", "in which": "an atom of N moves 2.27 Å", "top, eV": 3.52}, {"from": "C", "to": "B", "in which": "an atom of N moves 1.52 Å", "top, eV": 3.22}, {"from": "B", "to": "A", "in which": "an atom of Nb moves 2.95 Å and the guest moves 1.27 Å", "top, eV": 3.54}, {"from": "A", "to": "A", "in which": "an atom of Nb moves 3.58 Å", "top, eV": 3.29}]}, "notes_on_the_results": {"doubts": ["The host's atoms are arranged otherwise in the lowest pair than round the lone vacancy. The other methods take r²SCAN's choice for each, which may itself make their binding energies differ."]}, "run_times": ["r²SCAN relaxation of the perfect supercell, in our DFT code (108 atoms): 61 s on 16 vCPUs (AMD EPYC).", "r²SCAN single points at the full cutoff, on the fine mesh with a search for lower electronic states, and on the coarse mesh, in our DFT code, 2 runs (107 to 108 atoms): 606 to 679 s each on 16 vCPUs (AMD EPYC).", "single points in PBEsol, RPBE, optB86b-vdW, in our DFT code, 2 runs (107 to 108 atoms): 134 to 146 s each on 8 vCPUs (AMD EPYC).", "relaxations of a reference crystal or molecule in each functional, in our DFT code, 8 runs (1 to 9 atoms): 7 to 87 s each on 8 vCPUs (AMD EPYC).", "a search for forms and paths with the learned potential PET-OMat-S 1.0, which only proposes structures (107 atoms): 1,281 s on 8 vCPUs (AMD EPYC).", "a stretch of the search for the lowest path, which is many r²SCAN relaxations and elastic bands, in our DFT code, 2 runs (107 atoms): 646 to 1,025 s each on one H100.", "a search for forms and paths with the learned potential PET-MAD-S 1.6, which only proposes structures (107 atoms): 4,260 s on 8 vCPUs (Intel Xeon).", "r²SCAN single points at the full cutoff, on the fine mesh with a search for lower electronic states, and on the coarse mesh, in our DFT code, 8 runs (107 to 108 atoms): 32 to 46 s each on one H100.", "single points in PBEsol, RPBE, optB86b-vdW, in our DFT code, 2 runs (107 to 108 atoms): 10 to 40 s each on one H100.", "a search for single sites' forms with the learned potential PET-OMat-S 1.0, which only proposes structures, 2 runs (107 to 108 atoms): 80 to 229 s each on 4 vCPUs (AMD EPYC, Intel Xeon).", "r²SCAN relaxations of one site, in our DFT code, 2 runs (107 to 108 atoms): 93 to 442 s each on 8 vCPUs (AMD EPYC, AMD EPYC 9755)."]}